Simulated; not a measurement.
{"formula": "Ba2V2O7", "space_group": "P-1", "property": "lattice thermal conductivity", "of": {"temperature_K": 600}, "method": {"name": "the phonons' Boltzmann equation with three-phonon, four-phonon and isotope scattering, and wave-like tunnelling between branches, on forces from r²SCAN", "program": "The DFT code, phono3py 4.13 and FourPhonon 1.3, with our own scripts for the force constants", "known_error": "In our test of r²SCAN near 300 K on 7 crystals with such strongly damped phonons, it was typically a factor of 1.4 from the measured value, and mostly too low."}, "notes": ["The crystal is taken as perfectly ordered, and any mixing of its elements on one kind of site, as in a solid solution, would usually lower the conductivity, and greatly if their masses differ widely.", "The conductivity is a mean over directions, for the perfect lattice as it is at 0 K, whether or not that survives to this temperature.", "The force constants were fitted to the forces in 142 randomly displaced supercells, with Born charges found by perturbation theory with r²SCAN.", "The strongest bonds set the cubic forces' share, which says little of a loosely held atom.", "The carriers' medians are weighted by the heat that each mode carries, and that of the free path needn't be the product of the other two. These medians follow whichever modes still carry the heat, so more scattering can raise them.", "Branches are counted from the lowest at each wavevector.", "The phonons' mesh has 75 wavevectors, and a listed mode's share of the heat is that of all its equivalent wavevectors together. The modes nearest Γ also stand for the longer waves that the mesh misses, so their shares, and those of the lowest frequencies, depend on the mesh. The four-phonon rates are sampled at random, so the lifetime and share of a mode that is scattered mostly that way can be far off.", "Tunnelling between branches is in the conductivity, and is left out of the shares of the heat and of the medians.", "An element's sites are numbered in the order in which the structure lists them.", "Wavevectors q are in the reciprocal axes of the conventional cell.", "The remaining notes are on the crystal's structure and ground state.", "In our tests on thirteen oxides of pentavalent V, the gap in r²SCAN was from 13% narrower than the measured one to 30% wider, and more often wider."], "caution": "Some of these results are doubtful; see the notes after them.", "structure": {"cell": {"a": 7.336, "b": 7.344, "c": 13.572, "alpha": 80.76, "beta": 87.63, "gamma": 89.63}, "sites": [["Ba", "2i", 0.0862, 0.3308, 0.1575], ["Ba", "2i", 0.2289, 0.741, 0.3449], ["Ba", "2i", 0.3304, 0.2844, 0.8581], ["Ba", "2i", 0.3605, 0.8702, 0.6417], ["V", "2i", 0.1575, 0.8092, 0.0841], ["V", "2i", 0.1719, 0.1961, 0.4134], ["V", "2i", 0.2301, 0.401, 0.6035], ["V", "2i", 0.4331, 0.8027, 0.8943], ["O", "2i", 0.0049, 0.3233, 0.9541], ["O", "2i", 0.0076, 0.1195, 0.3478], ["O", "2i", 0.0563, 0.9516, 0.1535], ["O", "2i", 0.091, 0.2854, 0.5248], ["O", "2i", 0.0937, 0.4421, 0.7008], ["O", "2i", 0.2911, 0.6627, 0.1585], ["O", "2i", 0.2951, 0.3525, 0.3357], ["O", "2i", 0.2977, 0.9229, 0.9782], ["O", "2i", 0.2992, 0.6676, 0.8362], ["O", "2i", 0.3145, 0.0166, 0.4474], ["O", "2i", 0.3133, 0.5977, 0.5392], ["O", "2i", 0.3974, 0.2601, 0.6536], ["O", "2i", 0.3973, 0.3172, 0.0476], ["O", "2i", 0.4801, 0.033, 0.1957]], "relaxed_in": "r²SCAN", "starting_structure": "a calculated one from the Materials Project"}, "values": {"conductivity_W_per_m_K": 0.78, "conductivity_by_axis_W_per_m_K": {"a": 0.74, "b": 0.71, "c": 0.89}, "principal_conductivities_W_per_m_K": [0.7, 0.74, 0.9], "isotopically_pure_conductivity_W_per_m_K": 0.78, "conductivity_in_100_nm_grains_W_per_m_K": 0.75, "conductivity_by_axis_within_one_100_nm_grain_W_per_m_K": {"a": 0.71, "b": 0.69, "c": 0.85}, "frequency_below_which_heat_is_carried_in_100_nm_grains_cm-1": {"50%": 42, "90%": 130}, "percent_of_heat_by_the_lowest_three_branches_in_100_nm_grains": 61, "lattice_thermal_diffusivity_mm2_per_s": 0.34, "isochoric_heat_capacity_MJ_per_m3_K": 2.31, "heat_carriers": {"median_free_path_nm": 5.1, "median_speed_km_per_s": 1.9, "median_lifetime_ps": 2.1, "percent_of_heat_capacity_that_carries_half_the_heat": 0.66}, "frequency_below_which_heat_is_carried_cm-1": {"50%": 39, "90%": 114}, "percent_of_heat_by_frequency_cm-1": {"0 to 50": 69, "50 to 100": 20, "100 to 150": 3, "150 to 200": 1, "200 to 250": 0, "250 to 300": 0, "300 to 350": 0, "350 to 400": 1, "400 to 450": 0, "over 450": 5}, "percent_of_heat_by_branch": {"1": 28, "2": 24, "3": 12, "4": 3, "5": 2, "6": 6, "7 to 132": 26}, "modes_that_carry_the_most_heat": [{"branch": 1, "at": "q = (0, 0, 1/3)", "equivalent_wavevectors": 2, "frequency_cm-1": 16, "speed_km_per_s": 2.1, "lifetime_ps": 13, "percent_of_heat": 4.6}, {"branch": 2, "at": "q = (1/5, 0, 0)", "equivalent_wavevectors": 2, "frequency_cm-1": 18, "speed_km_per_s": 2.3, "lifetime_ps": 10.0, "percent_of_heat": 4.4}, {"branch": 2, "at": "q = (0, 0, 1/3)", "equivalent_wavevectors": 2, "frequency_cm-1": 17, "speed_km_per_s": 2.0, "lifetime_ps": 10, "percent_of_heat": 3.5}, {"branch": 2, "at": "q = (0, 1/5, 0)", "equivalent_wavevectors": 2, "frequency_cm-1": 20, "speed_km_per_s": 2.2, "lifetime_ps": 6.4, "percent_of_heat": 2.8}, {"branch": 1, "at": "q = (0, 1/5, 1/3)", "equivalent_wavevectors": 2, "frequency_cm-1": 22, "speed_km_per_s": 2.0, "lifetime_ps": 8.1, "percent_of_heat": 2.7}, {"branch": 6, "at": "q = (0, 0, 1/3)", "equivalent_wavevectors": 2, "frequency_cm-1": 43, "speed_km_per_s": 3.9, "lifetime_ps": 2.0, "percent_of_heat": 2.5}, {"branch": 3, "at": "q = (1/5, 0, 0)", "equivalent_wavevectors": 2, "frequency_cm-1": 37, "speed_km_per_s": 3.2, "lifetime_ps": 2.6, "percent_of_heat": 2.3}, {"branch": 1, "at": "q = (1/5, 0, 0)", "equivalent_wavevectors": 2, "frequency_cm-1": 13, "speed_km_per_s": 1.6, "lifetime_ps": 11, "percent_of_heat": 2.2}], "heat_capacity_weighted_anharmonic_linewidth_percent_of_frequency": 7.6, "that_linewidth_without_four_phonon_scattering_percent": 5.1, "cubic_forces_at_classical_thermal_displacements_percent_of_harmonic": 21, "four_phonon_percent_of_heat_carrying_phonons_scattering": 24, "tunnelling_percent_of_conductivity": 55}, "ground_state": {"method": "r²SCAN", "program": "dft", "energy_above_hull_meV_per_atom": 0, "magnetic_order": "none"}, "notes_on_the_results": {"notes": ["The direction of the lowest principal value lies 13° from the normal to a and c.", "The conductivity would be 17% higher without four-phonon scattering, and unchanged in the relaxation-time approximation.", "Our own correction for the longest sound waves, which phono3py's mesh samples poorly, gives 9% of the conductivity.", "The grains' walls are taken to scatter every phonon. The conductivity in grains includes 0.43 W/(m K) of tunnelling, which was calculated again with the walls' scattering added to the modes' widths. The values by axis within one grain include tunnelling.", "Tunnelling isn't calculated again for the mean values without four-phonon scattering and with one isotope of each element, but is held at 0.43 W/(m K).", "By the fitted force constants, the lowest optical mode at Γ is 37 cm⁻¹, with 74% of its kinetic energy on Ba (32% on Ba4 and 30% on Ba3), 14% on O and 12% on V; and the lowest mode of the waves that double the cell, at q = (0, 0, 1/2), is 23 cm⁻¹, with 60% of its kinetic energy on Ba (29% on Ba4 and 19% on Ba2), 21% on O and 19% on V. Under 40 cm⁻¹ the fit can be off by tens of cm⁻¹, and can hide a weak instability. A mode can be low because its atoms are heavy, so these shares needn't show which atom is held most loosely.", "At 600 K its phonons are strongly damped. Heat then also shifts their frequencies, which is left out, and can change the value by a third or more.", "A separate calculation of its harmonic spectrum, by frozen waves, found no imaginary mode at its own wavevectors.", "The remaining notes are on the crystal's structure and ground state.", "Learned potentials relaxed some other structures of this formula and put them higher, and DFT didn't calculate them, so one may still be lower."]}, "run_times": {"this_property": ["Drawing of randomly displaced supercells: 8 s on 4 vCPUs (AMD EPYC).", "r²SCAN single point, 146 runs: from 13 s (132 atoms, 2 k-points) to 2.3 min (220 atoms, 6 k-points) on 16 vCPUs (AMD EPYC), summing to 77 min.", "r²SCAN DFPT permittivity and Born charges with their ground state (44 atoms, 18 k-points, further k-points of its own for the field's response): 51 s on 16 vCPUs (AMD EPYC).", "phono3py and FourPhonon, phonon Boltzmann transport with three-phonon scattering and randomly sampled four-phonon processes, after a fit of force constants to given forces (44 atoms, 75 three-phonon q-points): 82 min on 16 vCPUs (Intel Xeon).", "Together these used 43 vCPU-hours."]}}